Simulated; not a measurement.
{"reaction": "YCl2(NH2) → YCl2 + NH2", "what": "Loss of NH2 from amidodichloroyttrium as a radical, in the gas", "ligands": {"NH2": "amido"}, "about": "Each species is calculated as one uncharged molecule in vacuum, in its lowest form found, whatever its form in a real solid, liquid or vapour. Molecules are chosen to fill series, and some have never been made.", "series": ["Loss of NH2 from MCl2(NH2) as a radical, in the gas", "Loss of X from YCl2X as a radical, in the gas", "Loss of NH2 from Y(NH2)Z2 as a radical, in the gas"], "method": {"program": "The DFT code, in Gaussian basis sets, with all electrons and scalar relativity (X2C).", "structures": "Shapes, conformers and spins were searched with the learned potential OrbMol-v2. The lowest few of each spin were then relaxed in PBE0-D3(BJ), which also gave the harmonic vibrations. That used x2c-TZVPPall on C and H, and the energies' basis on other atoms.", "energies": "Single points on those structures, each with a search for lower electronic states, in x2c-TZVPPall (quadruple zeta from K on) with added diffuse functions, and with no counterpoise correction. Open shells are unrestricted, and so is a singlet where that lowers it. Each species has the spin that is lowest in ωB97M-V, which is the main method. ωB97M(2) is a double hybrid. Its second-order term can fail badly for a partly filled d shell, above all in the first row.", "CCSD(T)": "On restricted Hartree–Fock orbitals, in x2c-TZVPPall, plus MP2's change on going to x2c-QZVPPall with added diffuse functions. Hf to Hg instead have cc-pwCVTZ-PP and cc-pwCVQZ-PP, with core potentials. The valence is correlated, with any shells just under it, and the rest is frozen. It isn't extrapolated to a complete basis.", "thermal_terms": "An ideal gas at 1 bar, of rigid rotors with PBE0-D3(BJ)'s unscaled harmonic vibrations. The entropy of modes under about 100 cm⁻¹ is damped by Grimme's formula. Only one conformer counts, so entropies and free energies of floppy molecules are rough. All the methods share these terms, and the spin–orbit shift.", "charges_and_bond_orders": "Intrinsic charges and spin populations come from the DFT code's own form of intrinsic atomic orbitals, and bond orders are Wiberg–Mayer indices in similar orbitals.", "spin_orbit_coupling": "Its shift is that of self-consistent two-component PBE0, in a triple-zeta basis with spin–orbit core potentials on heavy atoms. A light degenerate radical has its first-order lowering instead, and a free F, Cl or Br atom has its hydride's shift plus that lowering (an atom's from the DFT code's built-in PBE atom)."}, "check_against_measurements": "This reaction counts as unchecked, as the check had too few cases like it. On 30 measured transition metals' bond enthalpies (nearly all to F, Cl or methyl, and none of them to Zr or Hf), ωB97M-V is off by a mean of 18 kJ/mol (4.8%), and passes the marks that were set beforehand.", "check_of_the_search": "Of 139 random reactions that were searched again, with 2.5 times the effort and other random starts, 0 of 263 species and 2 of 32 saddles came out over 4 kJ/mol lower. The largest fall in a barrier was 41 kJ/mol (13%). The reaction enthalpies moved by a mean of 0.1 kJ/mol (0.04%). That leaves out 1 whose repeat hadn't ended.", "products_less_reactants": {"enthalpy_at_298_K_kJ_per_mol": {"ωB97M-V": 428.6, "PBE0-D3(BJ)": 411.9, "r²SCAN-D4": 408.4, "ωB97M(2)": 418.8, "CCSD(T)": 422.1}, "agreement": "The 5 values agree on its sign. They span 20 kJ/mol, or 5% of ωB97M-V's.", "its_parts_kJ_per_mol": {"ωB97M-V electronic energy": 439.3, "spin–orbit shift": 0.0, "PBE0-D3(BJ) zero-point energy": -13.8, "heating to 298 K": 3.1}, "PBE0-D3(BJ)_entropy_at_298_K_J_per_mol_K": 151, "ωB97M-V_Gibbs_energy_at_1_bar_kJ_per_mol": {"298 K": 383, "500 K": 352, "700 K": 321}, "D3(BJ)_dispersion's_part_of_PBE0's_value_kJ_per_mol": 2.6}, "the_broken_bond_in_PBE0-D3(BJ)": {"ligand": "NH2", "distances_Å": {"Y–N": 2.097}, "bond_order": 1.07, "relaxed_force_constant_N_per_m": 269, "ligand's_intrinsic_charge_e": -0.38, "ligand's_Bader_charge_e": -0.65, "electronic_energy_to_part_the_unrelaxed_fragments_kJ_per_mol": 424, "their_relaxation_afterwards_kJ_per_mol": {"the rest": -2, "the ligand": -1}}, "ceilings_on_the_rate": {"method": "A rough ceiling, as no path was searched: the equilibrium constant, times the rate at which the two products would rejoin if every collision of hard spheres 5 Å across did so, and at most kT/h. A barrier to rejoining, a change of spin or the need to line up makes the real rate lower, perhaps by powers of ten. It's the forward rate alone, in the high-pressure limit, so a small molecule at a reactor's pressure can be far slower, and a surface far faster. The rates aren't checked against measurements, and an error of 10 kJ/mol changes one 8-fold at 300 °C. The methods share their entropies, whose error can be tenfold too, and isn't in the spread.", "200 °C": {"log10_of_the_rate_per_s": {"ωB97M-V": -29.3, "PBE0-D3(BJ)": -27.5, "r²SCAN-D4": -27.1, "ωB97M(2)": -28.2, "CCSD(T)": -28.6}, "spread_across_methods_in_powers_of_ten": 2.2, "in_ωB97M-V": {"set_by": "the products' parting", "ΔH_kJ_per_mol": 427, "log10_of_the_prefactor_of_exp(−ΔH/RT)_per_s": 17.8}}, "300 °C": {"log10_of_the_rate_per_s": {"ωB97M-V": -21.1, "PBE0-D3(BJ)": -19.6, "r²SCAN-D4": -19.2, "ωB97M(2)": -20.2, "CCSD(T)": -20.5}, "spread_across_methods_in_powers_of_ten": 1.8, "in_ωB97M-V": {"set_by": "the products' parting", "ΔH_kJ_per_mol": 426, "log10_of_the_prefactor_of_exp(−ΔH/RT)_per_s": 17.7}}, "400 °C": {"log10_of_the_rate_per_s": {"ωB97M-V": -15.3, "PBE0-D3(BJ)": -14.0, "r²SCAN-D4": -13.8, "ωB97M(2)": -14.6, "CCSD(T)": -14.8}, "spread_across_methods_in_powers_of_ten": 1.6, "in_ωB97M-V": {"set_by": "the products' parting", "ΔH_kJ_per_mol": 425, "log10_of_the_prefactor_of_exp(−ΔH/RT)_per_s": 17.6}}}, "species": [{"species": "YCl2(NH2)", "name": "amidodichloroyttrium", "formula": "H2Cl2NY", "spin": "singlet", "starts_relaxed": {"by the learned potential": 24, "by DFT, until clearly higher": 3}, "in_PBE0-D3(BJ)": {"bonds_to_the_centre": [{"ligand": "Cl", "count": 2, "distances_Å": {"Y–Cl": 2.461}, "bond_order": 0.89, "relaxed_force_constant_N_per_m": 177, "ligand's_intrinsic_charge_e": -0.48}, {"ligand": "NH2", "count": 1, "distances_Å": {"Y–N": 2.097}, "bond_order": 1.07, "relaxed_force_constant_N_per_m": 269, "ligand's_intrinsic_charge_e": -0.38}], "angles_degrees": {"Cl–Y–Cl": [127], "Cl–Y–N": [116]}, "centre's_charge_e": {"intrinsic": 1.33, "Bader": 2.15}, "dipole_moment_D": 2.68, "highest_filled_level_eV": -7.72, "orbital_gap_eV": 5.51, "zero_point_energy_kJ_per_mol": 68.9, "entropy_at_298_K_J_per_mol_K": 353, "strongest_harmonic_infrared_bands_[cm⁻¹,km/mol]": [[355, 64], [431, 105], [546, 164], [593, 141], [1543, 43]], "atoms_Å": "Y 0.000 0.000 0.000; Cl -1.684 1.451 -1.055; Cl 0.024 -0.807 2.325; N 1.590 -0.620 -1.219; H 1.731 -0.386 -2.194; H 2.364 -1.214 -0.948"}}, {"species": "YCl2", "name": "yttrium dichloride", "formula": "Cl2Y", "spin": "doublet", "⟨S²⟩_in_ωB97M-V": 0.75, "starts_relaxed": {"by the learned potential": 8, "by DFT, until clearly higher": 3}, "in_PBE0-D3(BJ)": {"bonds_to_the_centre": [{"ligand": "Cl", "count": 2, "distances_Å": {"Y–Cl": 2.416}, "bond_order": 1.0, "relaxed_force_constant_N_per_m": 193, "ligand's_intrinsic_charge_e": -0.42}], "angles_degrees": {"Cl–Y–Cl": [125]}, "centre's_charge_e": {"intrinsic": 0.84, "Bader": 1.48}, "centre's_intrinsic_spin_population": 1.0, "dipole_moment_D": 3.05, "highest_filled_level_eV": -5.04, "orbital_gap_eV": 2.55, "zero_point_energy_kJ_per_mol": 4.7, "entropy_at_298_K_J_per_mol_K": 309, "strongest_harmonic_infrared_bands_[cm⁻¹,km/mol]": [[350, 23], [376, 106]], "atoms_Å": "Y 0.000 0.000 0.000; Cl 2.415 -0.073 0.029; Cl -1.364 0.538 -1.920"}}, {"species": "NH2", "name": "aminyl radical", "formula": "H2N", "smiles": "[NH2]", "spin": "doublet", "⟨S²⟩_in_ωB97M-V": 0.753}], "run_times": ["search over shapes, conformers and spins, with the learned potential OrbMol-v2, 3 runs (3 to 6 atoms): 12 to 40 s each on 4 vCPUs (AMD EPYC).", "PBE0-D3(BJ) relaxations and vibrations, in the DFT code, 3 runs (3 to 6 atoms): 11 to 241 s each on 4 vCPUs (AMD EPYC).", "single points in four functionals, with PBE0's charges and bond orders, in the DFT code, 3 runs (3 to 6 atoms): 13 to 99 s each on 4 vCPUs (AMD EPYC).", "PBE0 single points without and with spin–orbit coupling, in the DFT code, 3 runs (3 to 6 atoms): 6 to 21 s each on 4 vCPUs (AMD EPYC).", "CCSD(T) in a triple-zeta basis, and MP2 in a quadruple-zeta one, in the DFT code, 2 runs (3 to 6 atoms): 27 to 43 s each on 8 vCPUs (AMD EPYC).", "CCSD(T) in a triple-zeta basis, and MP2 in a quadruple-zeta one, in the DFT code (3 atoms): 6 s on 4 vCPUs (AMD EPYC).", "PBE0-D3(BJ) single points of the two unrelaxed fragments, in the DFT code (3 atoms): 13 s on 4 vCPUs (AMD EPYC)."]}